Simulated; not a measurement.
{"formula": "SmCuSi", "space_group": "P6_3/mmc", "property": "surface energy and work function", "of": {"face": "(1 0 -1 0)", "termination": "half a plane of Sm, with CuSi at 1.19 Å beneath it as cut"}, "method": {"name": "r²SCAN on a slab", "program": "our DFT code", "known_error": "In our r²SCAN tests, work functions were 0.2 eV too low on average and up to 0.7 (37 faces of 16 crystals), and five elements' mean surface energies within 21% of measurement; compounds' are untested."}, "notes": ["The surface stress is rough: in our test on one face of a metal, it went from 0.8 to 1.9 N/m with the mesh and the thickness.", "The cut leaves half of one plane on each side, and a face that ends in a whole plane can have very different values.", "The cut breaks 18.3 Sm–Cu (3.10 Å), 18.3 Sm–Si (3.10 Å) and 6.1 Cu–Si (2.39 Å) bonds per nm², for the two new faces together.", "The slab is bare and stoichiometric. A learned potential (PET-OMat) chose its cut and starting positions, from which r²SCAN relaxed it. A reconstruction may have been missed, and no other thickness was tried.", "The remaining notes are on the crystal's structure and ground state.", "Sm is calculated as trivalent, with its 4f electrons held in the core, so their moment and levels are left out. Its PAW file is pslibrary's, regenerated with an added f projector that was set by agreement with VASP."], "caution": "The crystal's structure or ground state is in some doubt; see the notes after the results.", "structure": {"cell": {"a": 4.138, "c": 7.915}, "sites": [["Sm", "2a", 0, 0, 0], ["Cu", "2c", "1/3", "2/3", 0.25], ["Si", "2d", "1/3", "2/3", 0.75]], "relaxed_in": "r²SCAN", "starting_structure": "a measured one from the Crystallography Open Database", "slab": {"atoms": 24, "thickness_A": 14.3, "surface_cell": {"a": 4.14, "b": 7.92, "gamma": 90.0}}}, "values": {"surface_energy_J_per_m2": 1.78, "work_function_eV": 2.07, "tensile_surface_stress_averaged_over_directions_N_per_m": -0.1, "outer_atoms_move_out_from_slab_middle_A": {"Sm": -0.09}}, "ground_state": {"method": "r²SCAN", "program": "our DFT code", "energy_above_hull_meV_per_atom": 0, "magnetic_order_without_4f_moments": "none"}, "notes_on_the_results": {"notes": ["Another cut of this face gives 1.86 J/m², as the mean of its two sides.", "The remaining notes are on the crystal's structure and ground state.", "Learned potentials relaxed some other structures of this formula and put them higher, and DFT didn't calculate them, so one may still be lower."]}, "run_times": {"this_property": ["The learned potential PET-OMat, first guess at the structure, which DFT may not use (6 atoms): 8 s on 4 vCPUs (AMD EPYC).", "The learned potential PET-OMat, screening and relaxations of candidate slabs, 3 runs (at most 112 atoms): from 34 s (1 face) to 2.6 min (13 faces) on 16 vCPUs, summing to 4.3 min.", "Our DFT code, r²SCAN relaxation in a fixed cell, 5 runs (cell with vacuum): from 18 s (12 atoms, 81 k-points, 6 steps) to 52 s (24 atoms, 54 k-points, 6 steps) on 16 vCPUs (AMD EPYC), summing to 3.5 min.", "Our DFT code, r²SCAN single point, 5 runs: from 21 s (12 atoms, 1,008 k-points) to 46 s (24 atoms, 98 k-points, cell with vacuum) on 16 vCPUs (AMD EPYC), summing to 3.4 min.", "Our DFT code, r²SCAN single point, 4 runs: from 16 s (6 atoms, 1,764 k-points) to 93 s (6 atoms, 2,100 k-points) on 4 vCPUs (AMD EPYC), summing to 3.9 min.", "Together these used 3.2 vCPU-hours.", "These runs were for 5 cuts of its faces together."]}}